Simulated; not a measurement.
{"formula": "ZrMnSi2", "space_group": "Immm", "property": "altermagnetism and spin splitting", "method": {"name": "r²SCAN", "program": "dft", "known_error": "Its classing of a given order agreed with a second analysis for all 137 antiferromagnets in our tests, so it is as sure as the calculated order and structure."}, "notes": ["The remaining notes are on the crystal's structure and ground state.", "r²SCAN can give a metal moments that are too large, or that the real one lacks, and can choose the wrong order."], "values": {"is_altermagnet": false, "largest_spin_moment_within_a_sphere_μB": 2.45, "best_other_order_less_best_altermagnet_meV_per_magnetic_atom": -22}, "structure": {"cell": {"a": 5.164, "b": 7.913, "c": 17.412}, "sites": [["Zr", "4i", 0, 0, 0.1408], ["Zr", "8l", 0, 0.2571, 0.4055], ["Mn", "4g", 0, 0.2518, 0], ["Mn", "8k", 0.25, 0.25, 0.25], ["Si", "4e", 0.2594, 0, 0], ["Si", "4f", 0.2603, 0.5, 0], ["Si", "4i", 0, 0, 0.2977], ["Si", "4j", 0.5, 0, 0.2117], ["Si", "8l", 0, 0.3518, 0.1384]], "relaxed_in": "r²SCAN", "starting_structure": "a measured one from the Crystallography Open Database"}, "ground_state": {"method": "r²SCAN", "program": "dft", "energy_above_hull_meV_per_atom": 8, "magnetic_order": "antiferromagnetic"}, "notes_on_the_results": {"notes": ["In the calculated order, spins are parallel out to 2.58 Å, and opposed in all of the Mn1–Mn1 pairs at 3.93 Å and in all of the Mn2–Mn2 pairs at 3.96 Å. An element's sites are numbered as they come in the structure. The real crystal's pattern can be another.", "It isn't an altermagnet, since a translation takes one spin's atoms to the other's, which makes the two spins' bands the same at every k-point. Of the orders that were searched, the best altermagnet lies 22 meV per Mn higher. That compares the best order of each sort on the structure and k-points of the search's rougher runs, and so leaves out what each gains by relaxing."]}}